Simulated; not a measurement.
{"formula": "V2WO8", "space_group": "Cm", "property": "lattice thermal conductivity", "of": {"temperature_K": 300}, "method": {"name": "harmonic phonons by finite displacements in r²SCAN", "program": "Our DFT code for the forces and phonopy 4.13 for the interpolation, with our own scripts for the force constants and sums", "known_error": "In our tests of r²SCAN, 11 of 136 crystals with a measured structure had an imaginary mode, and in 7 crystals whose lowest mode was at 20i to 73i cm⁻¹, VASP's lay within 9 cm⁻¹ of it."}, "notes": ["Wavevectors q are in the reciprocal axes of the conventional cell.", "The values leave out spin–orbit coupling.", "The remaining notes are on the crystal's structure and ground state.", "The gap in r²SCAN is typically 20 to 30% too narrow, by our tests."], "values": {"conductivity_W_per_m_K": null}, "structure": {"cell": {"a": 18.967, "b": 3.665, "c": 4.107, "beta": 90.12}, "sites": [["V", "2a", 0, 0, 0], ["V", "2a", 0.3792, 0, 0.2066], ["W", "2a", 0.1899, 0, 0.0252], ["O", "2a", 0.0007, 0, 0.6158], ["O", "2a", 0.0908, 0, 0.0978], ["O", "2a", 0.1898, 0, 0.6052], ["O", "2a", 0.2884, 0, 0.1023], ["O", "2a", 0.3777, 0, 0.5907], ["O", "2a", 0.4806, 0, 0.0955], ["O", "2a", 0.6894, 0, 0.1147], ["O", "2a", 0.8981, 0, 0.112]], "relaxed_in": "r²SCAN", "starting_structure": "a calculated one from the Alexandria database"}, "ground_state": {"method": "r²SCAN", "program": "our DFT code", "energy_above_hull_meV_per_atom": 23, "magnetic_order": "none"}, "notes_on_the_results": {"notes": ["No conductivity was calculated, since the Boltzmann equation needs every phonon to be real.", "There are imaginary modes at 1 of the 6 wavevectors that were calculated. The lowest calculated mode is 64i cm⁻¹ at q = (1/2, 1/2, 1/2). It has 87% of its kinetic energy on O and 13% on W. O moves furthest. So the crystal would distort at 0 K, unless zero-point motion prevents it. Heat can make such a structure stable, which harmonic phonons can't show."]}, "run_times": {"this_property": ["Our DFT code, r²SCAN single point, 45 runs (11 atoms, 160 k-points): 18 to 25 s each on 4 vCPUs (AMD EPYC), summing to 16 min.", "Our DFT code, r²SCAN single point, 132 runs (22 atoms, 80 k-points): 10 to 41 s each on 16 vCPUs, summing to 32 min.", "Our DFT code, r²SCAN DFPT permittivity and Born charges with their ground state (11 atoms, 100 k-points, further k-points of its own for the field's response): 15 s on 16 vCPUs (AMD EPYC).", "phonopy, phonon spectrum and thermal properties from given force constants (11 atoms): 4 s on 4 vCPUs (AMD EPYC).", "phonopy, phonon density of states from given force constants (11 atoms): 2 s on 4 vCPUs (AMD EPYC).", "Together these used 9.8 vCPU-hours."]}}